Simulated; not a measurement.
{"formula": "ScFe6Ge6", "space_group": "P6/mmm", "property": "magnetic ground state among collinear orders", "method": {"name": "r²SCAN", "program": "dft", "known_error": "On metals of V to Ni other than oxides and halides in our tests, it told rightly whether a magnet has a net moment or is an antiferromagnet in 82 of 96, made strong magnets' net moments 14% too large on average, and gave moments to 13 of 22 that have no magnetic order."}, "notes": ["The moments are spins alone, and a site's is that within a sphere whose radius is about 0.4 of its atom's shortest bond.", "A label such as Ge3 counts that element's sites, in the structure's order.", "r²SCAN can give a metal moments that are too large, or that the real one lacks, and can choose the wrong order."], "caution": "Some of these results are doubtful; see the notes after them.", "values": {"magnetic_order": "antiferromagnetic", "kind_of_order_is_decided_in_this_method": true, "net_moment_μB_per_formula_unit": 0.0, "site_moments_μB": {"Fe": [2.52, -2.52], "Ge3": [0.04, -0.04]}, "list_of_orders": [{"order": "the ground state's order (spins opposed in none of the Fe–Fe pairs at 2.53 Å, all at 4.06 Å and all at 4.09 Å)", "energy_meV_per_magnetic_atom": -21}, {"order": "spins opposed in none of the Fe–Fe pairs at 2.53 Å, all at 4.06 Å and none at 4.09 Å", "energy_meV_per_magnetic_atom": -4.3}, {"order": "spins opposed in none of the Fe–Fe pairs at 2.53 Å, none at 4.06 Å and all at 4.09 Å", "energy_meV_per_magnetic_atom": -3.4}, {"order": "parallel spins", "energy_meV_per_magnetic_atom": 0}]}, "structure": {"cell": {"a": 5.065, "c": 8.101}, "sites": [["Sc", "1a", 0, 0, 0], ["Fe", "6i", 0.5, 0, 0.2491], ["Ge", "2c", "1/3", "2/3", 0], ["Ge", "2d", "1/3", "2/3", 0.5], ["Ge", "2e", 0, 0, 0.3414]], "relaxed_in": "r²SCAN", "starting_structure": "a calculated one from the Materials Project"}, "measured": ["The measured magnetic order is antiferromagnetic, in an A-type pattern, on a polycrystal (quoted by Lee et al., arXiv:2606.16245, 2026).", "A real order can be non-collinear, or repeat over a longer distance than any of the few arrangements that are calculated."], "ground_state": {"method": "r²SCAN", "program": "dft", "energy_above_hull_meV_per_atom": 0}, "notes_on_the_results": {"notes": ["By their coarse meshes of k-points, the list's energies can be several meV off.", "Spins are parallel out to 2.53 Å, and opposed in all of the Fe–Fe pairs at 4.04 Å and in all at 4.07 Å. The spins form alternating (001) layers, 4.1 Å apart.", "This is the lowest state found from 14 collinear starts. The list's distances and energies, per Fe, are from rougher runs with fewer k-points, on the structure relaxed from parallel spins. With the two compared states relaxed and with the full k-points, this state lies 24 meV per Fe below parallel spins. The list leaves out further states, from +113 up."]}}